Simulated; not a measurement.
{"formula": "Fe2MnAl", "space_group": "Immm", "property": "magnetocrystalline anisotropy and orbital moments", "method": {"name": "r²SCAN with spin–orbit coupling, in the projected form, by second variation, summed by tetrahedra", "program": "dft", "known_error": "On 20 ferromagnetic metals in our tests, given their measured structures and orders, it had the measured easy direction for 16 and the anisotropy constant within a factor of two for 10, but another order can reverse its sign. r²SCAN has no unique form for spins that can tilt. On 60 random magnets with small cells, in the DFT code but with smearing, older PAW data and coarser k-meshes, the spin–orbit part in its multicollinear form, which we trust less, differed from the projected form's by a median of 21%, and had the other sign for 6. In the projected form, second variation came within 10% of self-consistent runs for 56 of the 58 of those that had both."}, "notes": ["The anisotropy is for 0 K, and includes the dipolar energy. We haven't tested the orbital moments against measurements.", "The remaining notes are on the crystal's structure and ground state.", "r²SCAN puts the magnetic metals Cr, Fe and Co too low in energy beside many of their compounds, so one that has been made can seem unstable, most of all where that element is among its competing phases.", "r²SCAN can give a metal moments that are too large, or that the real one lacks, and can choose the wrong order."], "caution": "The crystal's structure or ground state is in some doubt; see the notes after the results.", "values": {"anisotropy_constant_MJ_per_m3": 0.18, "anisotropy_energy_meV_per_magnetic_atom": 0.019, "easy_axis": "b", "hard_axis": "c", "direction_is_clear_of_the_k_point_error": true, "orbital_moments_μB": {"spins along b": {"Fe": 0.049, "Mn": 0.018}, "spins along a": {"Fe": 0.05, "Mn": 0.015}}}, "structure": {"cell": {"a": 3.276, "b": 3.941, "c": 7.814}, "sites": [["Fe", "4i", 0, 0, 0.2459], ["Mn", "2b", 0, 0.5, 0.5], ["Al", "2d", 0.5, 0, 0.5]], "relaxed_in": "r²SCAN", "starting_structure": "a calculated one from the Alexandria database"}, "ground_state": {"method": "r²SCAN", "program": "dft", "energy_above_hull_meV_per_atom": 75, "magnetic_order": "antiferromagnetic", "kind_of_order_is_decided_in_this_method": false}, "notes_on_the_results": {"notes": ["In the calculated order, spins are opposed in half of the Fe–Mn pairs at 2.53 Å and in none of the Fe–Fe pairs at 2.56 Å. The real crystal's pattern can be another.", "Spin–orbit coupling is added to the collinear state by second variation. In r²SCAN the spin moments within atomic spheres are Fe ±2.61 and ±2.47; Mn ±3.28; Al ±0.04 μB. The magnetic atoms are taken to be those of Fe and Mn.", "The easiest direction is b. Spins along a cost 0.0190 meV per magnetic atom more, and along c, the hardest, 0.0705. The barrier between the first two is K = 0.181 MJ/m³, to within about 0.022 from the k-points and how they are summed.", "In meV per magnetic atom, the energy along a less that along b is made of +0.0242 from spin–orbit coupling in second variation with smearing, −0.0047 from removing the smearing and −0.0004 from the dipolar fields between the atoms (without a sample's shape). Half the change in each element's spin–orbit energy is Fe +0.0196, Mn +0.0023, Al +0.0013. That splits what two elements cause together equally between them, and would add up to the first part if second order were exact.", "Orbital moments are means over a site's atoms, projected on orthogonalised (Löwdin) atomic orbitals, in second variation, and positive where parallel to the atom's spin.", "The dipolar part is summed over the spin density of the run without spin–orbit coupling. It leaves out each atom's field on itself, taking an atom to be all the points that lie nearest to it. With touching spheres as the atoms, it would be +0.0010 meV per magnetic atom, in place of −0.0004.", "In its projected form, r²SCAN sees the spin density only along the direction that is being tested, so a tilt of the spins away from that direction has no exchange field.", "The finest k-mesh has 3,456 points. The directions' energies are summed on it by tetrahedra, which have no smearing but converge more slowly with the k-mesh. The density, the spin and orbital moments and the elements' shares have a Gaussian smearing of 0.1 eV. The PAW data and the cutoff, of 561 eV, are the defaults of the DFT code.", "The remaining notes are on the crystal's structure and ground state.", "Another structure of this formula, one from the Materials Project in space group F-43m, lies 61 meV per atom below the crystal.", "The magnetic order is undecided, since the lowest states are too close to rank with confidence.", "Against the structure on which the magnetic orders were first compared, the lowest one's relaxation strains the crystal by up to 3.4%."]}, "run_times": {"this_property": ["r²SCAN single point (8 atoms, 432 k-points, spin-polarised): 18 s on 4 vCPUs (Intel Xeon).", "NumPy and SciPy, dipolar sum over the spin density: 2 s on 4 vCPUs (Intel Xeon).", "r²SCAN single point with force-theorem magnetic anisotropy, continued from the converged state (8 atoms, 432 k-points, 3,456-point k-mesh for the non-self-consistent bands, spin-polarised): 5.4 min on 4 vCPUs (Intel Xeon).", "Together these used 23 vCPU-minutes."]}}